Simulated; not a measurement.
{"formula": "K2PbNpS4", "space_group": "P2/m", "property": "relaxed structure and formation energy", "method": {"name": "r²SCAN+rVV10", "program": "dft", "known_error": "On compounds of Pa to Cm in our tests, with or without rVV10, it missed over 50 measured formation enthalpies by 0.07 to 0.08 eV per atom and 147 volumes by 2.2% on average."}, "notes": ["A learned potential took the relaxation's first steps, and DFT finished it. No distortion of lower symmetry was looked for, except any that an order of spins or orbitals brings, so the crystal may be unstable against one.", "The values with spin–orbit coupling rest on a further run, with no atom moved and the spins started along c. All the others leave it out. With Pa to Cm we haven't tested the coupling's effect on the formation energy against measurement, and it can differ much between functionals and between programs.", "The hull is built from a list of measured and predicted phases of these elements, in the same method. Most of those were relaxed by a learned potential and then loosely by DFT, which in a few left the potential's cell as it was.", "In our tests the cohesive energies of Th to Cm missed by up to 1 eV per atom.", "Without spin–orbit coupling, which lowers free atoms of Tl, Pb, Bi and Po, the cohesive energy is too high.", "A label such as K1 counts that element's sites, in the structure's order.", "The formation energy is relative to bcc K, fcc Pb, α-Np and orthorhombic S₈.", "Our list of phases has no other structure of this formula, so none was compared.", "A partly filled 5f shell has several states in r²SCAN, and a calculation can end in one that is up to 0.1 eV per atom above the lowest, with another gap and another ranking of the magnetic orders.", "The moments on neptunium are the spins alone, without the orbital moment, which opposes the spin and is usually as large or larger. The real moments on neptunium, and their order, may be quite different, or they may vanish.", "Neptunium has no stable isotope, so this crystal is radioactive.", "r²SCAN+rVV10 can choose the wrong magnetic order, or give one to a crystal that really has none."], "values": {"formation_energy_eV_per_atom": -1.501, "energy_above_hull_meV_per_atom": 0, "cohesive_energy_eV_per_atom": 4.27, "band_gap_eV": 0.98, "gap_is_direct": false, "least_direct_gap_eV": 1.07, "density_g_per_cm3": 4.97, "volume_Å3_per_atom": 27.17, "magnetic_order": "antiferromagnetic", "kind_of_order_is_decided_in_this_method": true, "net_moment_μB_per_formula_unit": 0.0, "formation_energy_with_spin_orbit_eV_per_atom": -1.464, "band_gap_with_spin_orbit_eV": 0.94, "dimensions_of_bonding": 3, "is_polar": false, "nearest_neighbours_Å": {"Np–S": 2.67, "Pb–S": 2.94, "K–S": 3.1}, "neighbours": {"K1": "6 S (4 at 3.27 and 2 at 3.34 Å) [KS₆ octahedron, angles 78 to 102°]", "K2": "6 S (2 at 3.10 and 4 at 3.12 Å) [KS₆ octahedron, angles 78 to 102°]", "Pb": "6 S at 2.94 Å [PbS₆ octahedron, angles 80 to 100°]", "Np": "6 S (2 at 2.67 and 4 at 2.77 Å) [NpS₆ octahedron, angles 83 to 97°]", "S1": "1 Np at 2.67 Å, 2 Pb at 2.94 Å and 3 K (2 at 3.12 and 1 at 3.34 Å)", "S2": "2 Np at 2.77 Å, 1 Pb at 2.94 Å and 3 K (1 at 3.10 and 2 at 3.27 Å)"}, "lowest_mixture_of_other_formulas": [{"formula": "K2NpS3", "space_group": "C2/m", "share_of_atoms": 0.75, "formation_energy_eV_per_atom": -1.769, "structure_is_from": "Alexandria"}, {"formula": "PbS", "space_group": "Fm-3m", "share_of_atoms": 0.25, "formation_energy_eV_per_atom": -0.671, "structure_is_from": "the Materials Project"}], "energy_above_that_mixture_meV_per_atom": -7}, "structure": {"cell": {"a": 7.297, "b": 4.14, "c": 7.56, "beta": 107.89}, "sites": [["K", "1a", 0, 0, 0], ["K", "1e", 0.5, 0.5, 0], ["Pb", "1f", 0, 0.5, 0.5], ["Np", "1g", 0.5, 0, 0.5], ["S", "2m", 0.2656, 0, 0.7098], ["S", "2n", 0.2838, 0.5, 0.2948]], "relaxed_in": "r²SCAN+rVV10", "before_relaxation": {"source": "a calculated one from the Alexandria database", "space_group": "P2/m", "cell": {"a": 7.351, "b": 4.168, "c": 7.665, "beta": 107.9}, "sites": [["K", "1a", 0, 0, 0], ["K", "1e", 0.5, 0.5, 0], ["Pb", "1f", 0, 0.5, 0.5], ["Np", "1g", 0.5, 0, 0.5], ["S", "2m", 0.2665, 0, 0.7068], ["S", "2n", 0.2877, 0.5, 0.2994]]}}, "notes_on_the_results": {"notes": ["Through its 6 S, Pb shares edges with 2 Pb and 4 Np. Through its 6 S, Np shares edges with 4 Pb and 2 Np. That count leaves out K.", "Its gap is called direct or indirect in the zone of the magnetic cell, which is twice as large as the crystal's primitive cell and folds its bands. r²SCAN puts the filled 5f levels of neptunium too high and the empty ones too low, so the real gap may be much wider than r²SCAN's.", "Spin–orbit coupling changes the gap by at most a third, and on average narrows the direct gaps by under a third of the least one, so the bands are taken not to be inverted by it."]}, "run_times": {"relaxation_and_ground_state": ["The learned potential PET-OMat, first guess at the structure, which DFT may not use (8 atoms): 8 s on 4 vCPUs (AMD EPYC).", "r²SCAN+rVV10 single point, 6 runs (8 atoms): from 18 s (96 k-points, light settings) to 55 s (96 k-points, spin-polarised, light settings) on 4 vCPUs (AMD EPYC), summing to 4.3 min.", "r²SCAN+rVV10 single point, 11 runs (spin-polarised): from 20 s (16 atoms, 48 k-points, light settings) to 84 s (32 atoms, 24 k-points, light settings) on 16 vCPUs, summing to 7.1 min.", "r²SCAN+rVV10 relaxation (8 atoms, 96 k-points, spin-polarised, 6 steps): 83 s on 16 vCPUs (AMD EPYC).", "r²SCAN+rVV10 single point with band energies, 3 runs (16 atoms, spin-polarised): from 37 s (16 k-points, bands at 13 k-points) to 64 s (84 k-points, bands at 47 k-points) on 16 vCPUs (AMD EPYC), summing to 2.5 min.", "r²SCAN+rVV10+SOC single point with band energies, 2 runs (16 atoms, 16 k-points): 2.0 min (bands at 13 k-points) and 11 min (with a search for the band edges over many further k-points) on 16 vCPUs (AMD EPYC).", "Together these used 6.7 vCPU-hours."]}}